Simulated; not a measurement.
{"formula": "Rb2Pu3O8(SeO3)2", "space_group": "P-1", "property": "electric field gradients and quadrupole couplings", "method": {"name": "r²SCAN+U (U = 1 eV on Pu)", "program": "dft", "known_error": "In our tests on 74 crystals, none a known magnet or with a U, 83 quadrupole couplings lay typically 10% from the measured ones, but small ones can be far off, and in four salts with nearly degenerate d orbitals Fe's Mössbauer splittings were mostly 1.6 to 3 times too large."}, "notes": ["The gradients are for atoms at rest. Vzz is the tensor's principal value of largest size. A coupling is the size of eQVzz/h, for the isotope's tabulated quadrupole moment Q (Stone, IAEA, INDC(NDS)-0833, 2021). A site's number counts its element's sites in the structure's order.", "Spin–orbit coupling is left out, which can move the gradients at and beside Pu. In our tests it moved some heavy elements' by next to nothing, and Bi's in Bi₂Se₃ by over half.", "The gradients are those of the magnetic state, whose order, uneven filling of the orbitals or slight distortion can give a site a gradient or an asymmetry that the structure's symmetry forbids. Where it makes a site's atoms differ, the largest is given. An NQR line leaves out the hyperfine field of that order, which would split it.", "The remaining notes are on the crystal's structure and ground state.", "r²SCAN+U can choose the wrong magnetic order, or give one to a crystal that really has none."], "caution": "Some of these results are doubtful; see the notes after them.", "structure": {"cell": {"a": 6.946, "b": 7.169, "c": 8.443, "alpha": 108.33, "beta": 100.32, "gamma": 101.84}, "sites": [["Rb", "2i", 0.2811, 0.6429, 0.1772], ["Pu", "1a", 0, 0, 0], ["Pu", "2i", 0.4063, 0.8093, 0.7775], ["Se", "2i", 0.1495, 0.3136, 0.4337], ["O", "2i", 0.0396, 0.7091, 0.7389], ["O", "2i", 0.0694, 0.2044, 0.9266], ["O", "2i", 0.2824, 0.561, 0.4905], ["O", "2i", 0.3123, 0.9645, 0.0159], ["O", "2i", 0.2763, 0.178, 0.3089], ["O", "2i", 0.3741, -0.0003, 0.6928], ["O", "2i", 0.4313, 0.6107, 0.8552]], "relaxed_in": "r²SCAN+U (U = 1 eV on Pu)", "starting_structure": "a guess, made by putting other elements into another crystal's structure, and relaxing or resizing it with learned potentials"}, "values": {"sites": {"Rb": {"Vzz_1e21_V_per_m2": -3.61, "asymmetry": 0.43, "Vzz_axis": "towards a neighbouring O", "isotope": "87Rb", "quadrupole_coupling_size_MHz": 11.6, "highest_NQR_line_MHz": 6.0}, "Pu1": {"Vzz_1e21_V_per_m2": null}, "Pu2": {"Vzz_1e21_V_per_m2": null}, "Se": {"Vzz_1e21_V_per_m2": -34.9, "asymmetry": 0.06}, "O1": {"Vzz_1e21_V_per_m2": 13.0, "asymmetry": 0.11, "isotope": "17O", "quadrupole_coupling_size_MHz": 8.05, "highest_NQR_line_MHz": 2.41}, "O2": {"Vzz_1e21_V_per_m2": 4.43, "asymmetry": 0.4, "isotope": "17O", "quadrupole_coupling_size_MHz": 2.74, "highest_NQR_line_MHz": 0.798}, "O3": {"Vzz_1e21_V_per_m2": 13.2, "asymmetry": 0.09, "isotope": "17O", "quadrupole_coupling_size_MHz": 8.18, "highest_NQR_line_MHz": 2.45}, "O4": {"Vzz_1e21_V_per_m2": -3.23, "asymmetry": 0.78, "isotope": "17O", "quadrupole_coupling_size_MHz": 2.0, "highest_NQR_line_MHz": 0.548}, "O5": {"Vzz_1e21_V_per_m2": 13.8, "asymmetry": 0.27, "isotope": "17O", "quadrupole_coupling_size_MHz": 8.51, "highest_NQR_line_MHz": 2.52}, "O6": {"Vzz_1e21_V_per_m2": 4.07, "asymmetry": 0.14, "isotope": "17O", "quadrupole_coupling_size_MHz": 2.52, "highest_NQR_line_MHz": 0.753}, "O7": {"Vzz_1e21_V_per_m2": 3.87, "asymmetry": 0.06, "isotope": "17O", "quadrupole_coupling_size_MHz": 2.39, "highest_NQR_line_MHz": 0.718}}}, "ground_state": {"method": "r²SCAN+U", "program": "dft", "energy_above_hull_meV_per_atom": 42, "magnetic_order": "ferromagnetic", "kind_of_order_is_decided_in_this_method": false}, "notes_on_the_results": {"notes": ["In 10²¹ V/m², Vzz comes out as +129 (asymmetry 0.85) at Pu1 and +141 (asymmetry 0.18) at Pu2. That isn't given as a value, since the f shell may be partly filled, and this calculation can't be relied on for which of its orbitals are filled.", "Where the asymmetry is near 1, Vzz's sign and axis say little.", "The remaining notes are on the crystal's structure and ground state.", "The crystal's relaxation moved far from the starting structure.", "The ground state's moments on plutonium are the spins alone, without the orbital moments that spin–orbit coupling brings. The real moments on plutonium, and their order, may be quite different, or they may vanish.", "The magnetic order is undecided, since the lowest states are too close to rank with confidence.", "The electrons with a U may settle in several states, and this is the lowest that a search found in this cell."]}, "run_times": {"this_property": ["r²SCAN+U single point with electric field gradients (21 atoms, 120 k-points, spin-polarised): 2.6 min on 16 vCPUs (Intel Xeon)."]}}